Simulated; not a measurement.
{"formula": "NbO(PO4)", "space_group": "Pnma", "property": "refractive index and optical absorption", "method": {"name": "r²SCAN by independent particles, moved to HSE06's gap, without excitons, local fields, phonons or spin–orbit coupling", "program": "dft", "known_error": "In our tests on 54 crystals with direct gaps over 1.2 eV, it missed the refractive index measured below the gap by 3% on average, while Abbe numbers were about a quarter too high, and absorption near the edge was often only half the measured."}, "notes": ["The onsets share the error of HSE06's gap. In our tests on 35 oxides of early transition metals to which it gave over 4 eV, HSE06's gap was always wider than the measured one, mostly an edge of absorption, by 1.0 eV on average.", "Coordinates of k are in the reciprocal axes of the conventional cell.", "The remaining notes are on the crystal's structure and ground state.", "A crystal with this formula and space group has been made, but this one began from another, predicted structure, and needn't have the same arrangement of atoms.", "In a wide-gap oxide of Ti, V, Nb, Ta, Mo or W, the gap in r²SCAN is typically 0 to 15% below the measured edge of absorption, by our tests."], "values": {"refractive_index_at_long_wavelengths": 1.89, "electronic_permittivity": 3.57, "refractive_index_at_589_nm": 1.93, "refractive_index_at_589_nm_by_polarisation": {"along a": 2.04, "along b": 1.88, "along c": 1.88}, "birefringence_at_long_wavelengths": 0.152, "birefringence_at_589_nm": 0.165, "abbe_number": 29, "onset_of_direct_absorption_at_1_per_μm_eV": 4.96, "onset_above_band_gap_eV": 0.11, "onset_of_direct_absorption_at_10_per_μm_eV": 5.29, "direct_absorption_at_589_nm_per_μm": 0, "efficiency_of_an_ideal_solar_cell_0.5_μm_thick_by_direct_absorption_percent": 0.0}, "structure": {"cell": {"a": 7.553, "b": 6.466, "c": 7.504}, "sites": [["Nb", "4c", 0.1533, 0.25, 0.2409], ["P", "4c", 0.3774, 0.25, 0.6199], ["O", "4c", 0.0461, 0.25, 0.9938], ["O", "4c", 0.2128, 0.25, 0.4979], ["O", "4c", 0.3795, 0.25, 0.1758], ["O", "8d", 0.1263, 0.5581, 0.2381]], "relaxed_in": "r²SCAN", "starting_structure": "a calculated one from the Materials Project"}, "ground_state": {"method": "r²SCAN", "program": "dft", "energy_above_hull_meV_per_atom": 11, "magnetic_order": "none"}, "notes_on_the_results": {"notes": ["Every transition is moved up by 1.14 eV, which makes the least direct gap 4.91 eV, as in HSE06. The band gap in HSE06 is 4.85 eV, and without phonons nothing is absorbed between the two.", "The transition across r²SCAN's least direct gap, at a point near k = (0.08, 0, 0.28), is weak: its Kane energy 2|p|²/m is 0.03 eV, as a mean over polarisations (0.08 along a, 0.00 along b and 0.02 along c). The first transition at that point whose mean Kane energy is 1 eV or more lies 1.29 eV higher.", "Some polarisation reaches 1 per μm at 4.94 eV, and at 5.02 eV all of them do, a spread of 0.08 eV. By axis, it is first reached at 4.94 eV along a, 4.97 eV along b and 5.02 eV along c.", "Up to 12 eV, the mean ε₂, smoothed by 0.1 eV, has peaks of 7.4 at 6.2 eV and 2.9 at 10.7 eV.", "The remaining notes are on the crystal's structure and ground state.", "The crystal lies 11 meV per atom above another structure of this formula, a measured one (COD 8103499) in space group P2_1/c."]}, "run_times": {"this_property": ["HSE06 single point with band energies (28 atoms, 3×3×3 k-mesh, bands at 10 k-points): 17 s on 16 vCPUs (AMD EPYC).", "r²SCAN single point with independent-particle optics (28 atoms, 48 k-points, 24-point k-mesh for the optics, 197 bands, k·p interpolation between the k-points): 3.3 min on 4 vCPUs (Intel Xeon).", "r²SCAN single point with independent-particle optics (28 atoms, 48 k-points, 1 k-point for the optics, 67 empty bands): 54 s on 4 vCPUs (Intel Xeon).", "Together these used 21 vCPU-minutes."]}}